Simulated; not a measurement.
{"formula": "Na3AmBr6", "space_group": "R3", "property": "orbital make-up of the electronic states", "method": {"name": "r²SCAN+rVV10, with Löwdin's projections of the states", "program": "our DFT code", "known_error": "In our tests on 61 crystals, our DFT code and VASP agreed within 0.05 eV on a centre and 1 point on a share nine times in ten, but another choice of orbitals often changes a share by 10 to 60% of itself, and typically moves a centre by 0.1 eV, or by 0.3 for an early metal's d and 0.7 for a metal's p."}, "notes": ["Our DFT code projects the states on free atoms' orbitals, made orthogonal by Löwdin's method, and our own script averages over energy, so counts and shares are approximate.", "A shell's centre is the mean energy of the middle 80% of its filled states, over all its element's atoms, and its marks are the means around their 10% and 90% points. Its count includes its share of the bonds, so a formally empty shell has one too.", "Energies are from the valence-band top, and states are counted down to −12 eV, or −17 for Am 6d and Br 4p. A shell may have gaps between its marks, so its centre is a mean and needn't be a level. Weight in a distant band can pull a mark far out, and the centre too.", "In reality the 5f states of Am are much changed by spin–orbit coupling and by correlation, which are left out, so their figures are only a rough guide.", "The shares of the highest filled and the lowest empty state are means over any states that are degenerate with them. Those within 0.3 eV can differ, since a flatter band nearby can outweigh that state.", "The rest of the states lies in shells that aren't named, such as most elements' outer s, or in no orbital, as between the atoms. Most metals' empty p shells aren't projected on, so their neighbours' counts and shares take in part of that weight.", "The d shell of Am is wide enough to take in part of the neighbours' states, so its weight in the filled states can be too high.", "These states are calculated without spin–orbit coupling, which would split Br 4p, and could mix or swap the make-up of the band edges.", "The remaining notes are on the crystal's structure and ground state.", "Nearly all the compounds of Am from which the hull is built are copies of like elements' compounds, so a missing competing phase is likelier than usual.", "A partly filled 5f shell has several states in r²SCAN, and a calculation can end in one that is up to 0.1 eV per atom above the lowest, with another gap and another ranking of the magnetic orders. In our tests against measurement, r²SCAN bound trivalent americium too weakly, by about 0.8 eV for each Am atom, and tetravalent by 0.4. So it can make americium divalent where it really isn't.", "The ground state's moments on americium are the spins alone, without the orbital moments that spin–orbit coupling brings. In trivalent americium, the usual kind, the orbital moment cancels the spin, so americium may really have no moment.", "r²SCAN puts the filled 5f levels of americium too high and the empty ones too low, so the real gap may be much wider than r²SCAN's, as it was by 1.5 to 2 eV in our tests of three dioxides.", "The ground state's two gaps alone don't show whether spin–orbit coupling has inverted the bands.", "With spin–orbit coupling a gap in r²SCAN+rVV10 is usually too narrow, unless the bands are inverted, so it needn't be nearer the real one than the gap without.", "r²SCAN+rVV10 can choose the wrong magnetic order, or give one to a crystal that really has none."], "caution": "The crystal's structure or ground state is in some doubt; see the notes after the results.", "structure": {"cell": {"a": 7.292, "c": 19.988}, "sites": [["Na", "3a", 0, 0, 0], ["Na", "3a", 0, 0, 0.1936], ["Na", "3a", 0, 0, 0.494], ["Am", "3a", 0, 0, 0.6869], ["Br", "9b", 0.0274, 0.3451, 0.7628], ["Br", "9b", 0.0256, 0.6641, 0.2625]], "relaxed_in": "r²SCAN+rVV10", "starting_structure": "a guess, made by putting other elements into another crystal's structure, with its cell estimated from like compounds, by learned potentials and a fit to DFT's volumes"}, "values": {"filled_shells": {"Am 6d": {"electrons_per_atom": 1.9, "centre_eV": null, "lower_mark_eV": null, "upper_mark_eV": -1.8}, "Am 5f": {"electrons_per_atom": 6.3, "centre_eV": -0.71, "lower_mark_eV": -1.8, "upper_mark_eV": -0.1}, "Br 4p": {"electrons_per_atom": 5.5, "centre_eV": -1.92, "lower_mark_eV": -2.9, "upper_mark_eV": -1.1}}, "shares_within_0.3_eV_of_the_valence_band_top_percent": {"Am 5f": 74, "Br 4p": 25, "the rest": 1}, "shares_within_0.3_eV_of_the_conduction_band_bottom_percent": {"Am 5f": 83, "Br 4p": 16, "the rest": 1}, "shares_of_the_highest_filled_state_percent": {"Am 5f": 63, "Br 4p": 36, "the rest": 1}, "shares_of_the_lowest_empty_state_percent": {"Am 5f": 86, "Br 4p": 13, "the rest": 1}, "other_spins_edge_below_the_valence_band_top_eV": 1.05, "other_spins_edge_above_the_conduction_band_bottom_eV": 2.64, "top_and_bottom_have_opposite_spins": false}, "ground_state": {"method": "r²SCAN+rVV10", "program": "our DFT code", "energy_above_hull_meV_per_atom": 26, "magnetic_order": "ferromagnetic", "kind_of_order_is_decided_in_this_method": false}, "notes_on_the_results": {"notes": ["Part of Am 6d lies far down, among the s bands, which pull its lower mark down to −14.1 eV, and can pull its centre too, which comes out at −4.63 eV, so neither is given as a value.", "The remaining notes are on the crystal's structure and ground state.", "The magnetic order is undecided, since the lowest states are too close to rank with confidence. The spins lie 7.2 Å or more apart and hardly couple, so they would be paramagnetic at all but the lowest temperatures.", "A distortion to a lower symmetry strains the crystal by up to 1.4% and shifts atoms by up to 0.05 Å, which is averaged out in the structure that is given."]}, "run_times": {"this_property": ["Our DFT code, r²SCAN+rVV10 single point with density of states (10 atoms, 5×5×5 k-mesh, 9×9×9 k-mesh for the density of states, spin-polarised): 5.2 min on 16 vCPUs (Intel Xeon)."]}}